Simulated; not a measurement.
{"series": "Exchange of NEtMe in M(NEtMe)2 with H2O, in the gas", "what_changes": "the central atom, M", "about": "These values are gathered from the members' own records, and the series may have further members that aren't given here. A pair of members is compared in the methods that have both. The methods disagree on it if two put it in opposite orders, each by more than any stated margin, and it's otherwise too close to tell if one is within that margin. Signs are counted likewise. A percentage is null where the mean size is within the margin. Agreement between methods doesn't show that they're right.", "quantities": [{"quantity": "the reaction's enthalpy at 298 K, in kJ/mol", "methods_and_checks": ["Single points, in Gaussian bases, on PBE0-D3(BJ) structures, with shared vibrational and spin–orbit terms. CCSD(T) is in a triple-zeta basis, with MP2's correction to quadruple zeta. A member may never have been made. The check that follows covers only the members that are marked as within it. On 30 measured exchange enthalpies (nearly all the mean, per ligand, of replacing all of a centre's halides, methyls or hydrides with HF or water), ωB97M-V is off by a mean of 5 kJ/mol (11%), and passes the marks that were set beforehand."], "members": [{"member": "Mg(NEtMe)2", "ωB97M-V": -62.1, "PBE0-D3(BJ)": -56.0, "r²SCAN-D4": -60.7, "ωB97M(2)": -61.0, "CCSD(T)": -59.8}, {"member": "Zn(NEtMe)2", "ωB97M-V": -22.0, "PBE0-D3(BJ)": -19.8, "r²SCAN-D4": -21.4, "ωB97M(2)": -20.1, "CCSD(T)": -12.6}, {"member": "Se(NEtMe)2", "ωB97M-V": 20.9, "PBE0-D3(BJ)": 23.3, "r²SCAN-D4": 17.9, "ωB97M(2)": 23.8, "CCSD(T)": 29.6}, {"member": "Te(NEtMe)2", "ωB97M-V": 1.6, "PBE0-D3(BJ)": 6.1, "r²SCAN-D4": -1.3, "ωB97M(2)": 4.2, "CCSD(T)": 9.9}], "agreement": {"margin": 4.0, "all methods": {"on_each_member's_sign": {"agree": 3, "disagree": 0, "too_close_to_tell": 1}, "on_each_pair's_order": {"agree": 6, "disagree": 0}}, "PBE0-D3(BJ) against ωB97M-V": {"on_each_member's_sign": {"agree": 3, "disagree": 0, "too_close_to_tell": 1}, "on_each_pair's_order": {"agree": 6, "disagree": 0}, "mean_difference": 3.8, "mean_absolute_difference_as_percent_of_the_mean_size": 14.3, "mean_absolute_difference_in_changes_between_members_as_percent_of_their_mean_size": 5.1}, "r²SCAN-D4 against ωB97M-V": {"on_each_member's_sign": {"agree": 3, "disagree": 0, "too_close_to_tell": 1}, "on_each_pair's_order": {"agree": 6, "disagree": 0}, "mean_difference": -0.975, "mean_absolute_difference_as_percent_of_the_mean_size": 7.4, "mean_absolute_difference_in_changes_between_members_as_percent_of_their_mean_size": 6.1}, "ωB97M(2) against ωB97M-V": {"on_each_member's_sign": {"agree": 3, "disagree": 0, "too_close_to_tell": 1}, "on_each_pair's_order": {"agree": 6, "disagree": 0}, "mean_difference": 2.13, "mean_absolute_difference_as_percent_of_the_mean_size": 8.0, "mean_absolute_difference_in_changes_between_members_as_percent_of_their_mean_size": 2.2}, "CCSD(T) against ωB97M-V": {"on_each_member's_sign": {"agree": 3, "disagree": 0, "too_close_to_tell": 1}, "on_each_pair's_order": {"agree": 6, "disagree": 0}, "mean_difference": 7.18, "mean_absolute_difference_as_percent_of_the_mean_size": 26.9, "mean_absolute_difference_in_changes_between_members_as_percent_of_their_mean_size": 8.0}}}, {"quantity": "the saddle point's enthalpy over the separate reactants at 298 K, in kJ/mol", "methods_and_checks": ["Single points, in Gaussian bases, on PBE0-D3(BJ) structures, with shared vibrational and spin–orbit terms. CCSD(T) is in a triple-zeta basis, with MP2's correction to quadruple zeta. A member may never have been made. The check that follows covers only the members that are marked as within it. A check on 9 measured activation energies (of β-hydride elimination from alkyls of B, Al and Ga, and of the decay of SiH4, Si2H6 and GeH4) missed its marks, as only 5 gave a saddle in PBE0. With ωB97M-V added for such saddles, 9 of the same cases give one, and ωB97M-V is off by a mean of 10 kJ/mol (6.3%), and most on Si2H6, whose saddle lies under its products. Its changes between like molecules are 83% off, and too few are clear for a verdict. Any complex of the two reactants isn't calculated here. Where a Lewis acid meets a base such as NH3 or H2O, the barrier from their complex can be higher by 100 kJ/mol or more."], "members": [{"member": "Zn(NEtMe)2", "note": "The saddle lies below the separate reactants, which first bind to each other. In enthalpy the saddle lies below the separate products, so parting those takes more than this barrier.", "ωB97M-V": -26.2, "PBE0-D3(BJ)": -32.4, "r²SCAN-D4": -37.9, "ωB97M(2)": -25.3, "CCSD(T)": -30.4}, {"member": "Se(NEtMe)2", "ωB97M-V": 123.8, "PBE0-D3(BJ)": 111.2, "r²SCAN-D4": 90.0, "ωB97M(2)": 122.8, "CCSD(T)": 125.7}, {"member": "Te(NEtMe)2", "ωB97M-V": 33.9, "PBE0-D3(BJ)": 25.0, "r²SCAN-D4": 14.8, "ωB97M(2)": 34.0, "CCSD(T)": 35.8}], "agreement": {"margin": 4.0, "all methods": {"on_each_member's_sign": {"agree": 3, "disagree": 0}, "on_each_pair's_order": {"agree": 3, "disagree": 0}}, "PBE0-D3(BJ) against ωB97M-V": {"on_each_member's_sign": {"agree": 3, "disagree": 0}, "on_each_pair's_order": {"agree": 3, "disagree": 0}, "mean_difference": -9.23, "mean_absolute_difference_as_percent_of_the_mean_size": 15.1, "mean_absolute_difference_in_changes_between_members_as_percent_of_their_mean_size": 4.3}, "r²SCAN-D4 against ωB97M-V": {"on_each_member's_sign": {"agree": 3, "disagree": 0}, "on_each_pair's_order": {"agree": 3, "disagree": 0}, "mean_difference": -21.5, "mean_absolute_difference_as_percent_of_the_mean_size": 35.1, "mean_absolute_difference_in_changes_between_members_as_percent_of_their_mean_size": 14.7}, "ωB97M(2) against ωB97M-V": {"on_each_member's_sign": {"agree": 3, "disagree": 0}, "on_each_pair's_order": {"agree": 3, "disagree": 0}, "mean_difference": 0.0, "mean_absolute_difference_as_percent_of_the_mean_size": 1.1, "mean_absolute_difference_in_changes_between_members_as_percent_of_their_mean_size": 1.3}, "CCSD(T) against ωB97M-V": {"on_each_member's_sign": {"agree": 3, "disagree": 0}, "on_each_pair's_order": {"agree": 3, "disagree": 0}, "mean_difference": -0.133, "mean_absolute_difference_as_percent_of_the_mean_size": 4.4, "mean_absolute_difference_in_changes_between_members_as_percent_of_their_mean_size": 4.1}}}]}